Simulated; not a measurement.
{"material": "amorphous Hf₃₅La₂₅Y₂₅Ti₁₅ oxide", "nominal_atomic_percent": {"Hf": 12.73, "La": 9.09, "O": 63.64, "Ti": 5.45, "Y": 9.09}, "how_its_cells_were_made": "The learned potential PET-MAD-S 1.6 cooled 6 melts of about 100 atoms (starting temperature 4300 to 4500 K) at 95 to 280 K/ps, with its pressure corrected to DFT's, to 45% of their starting temperature, and then to 300 K in a few ps. VASP, in r²SCAN+rVV10 without spin, then relaxed each glass's atoms and volume at 0 K. Springs kept the hot anions from pairing. So fast a quench leaves more disorder than a real glass has, and the composition may really crystallise or unmix.", "cells": 6, "density": {"method": "The volume that VASP's r²SCAN+rVV10 gave after the learned potential's quench.", "known_error": "It was 4% from the measured density (root mean square) in 45 oxide glasses and dense films.", "g_per_cm3": 6.83}, "thermal_conductivity": {"method": "Calculated by the harmonic theory of Allen and Feldman, in r²SCAN+rVV10 without spin, by our plane-wave PAW DFT code. That relaxed each cell's atoms again at its volume, to 0.003 eV/Å, and found its force constants by perturbation theory, at 500 eV and Γ. They were interpolated to 4×4×4 wavevectors, with the long-ranged forces of the Born charges. A mode's diffusivity sums its couplings to the others by the heat flux, and we gave that sum's delta function a Gaussian's standard deviation of 0.99 to 1.1 meV, which is four spacings of the lower half of the modes. The modes have Bose–Einstein statistics, and the structure is frozen at every temperature. Anharmonicity, the long free paths of sound waves, any electrons' heat and a film's interfaces are left out.", "known_error": "It usually reads low, and it failed its check on films. For about 55 bulk oxide glasses at room temperature, it gave a median 0.8 of the measured value, and 0.65 to 1.1 for eight in ten. About a quarter of those were measured as diffusivities, which we multiplied by our own heat capacities. For 19 oxide and nitride films the median was 0.8 too, but that range was 0.5 to 1.6, and it predicted the changes between one laboratory's films no better than assuming none. In–Zn and In–Ga–Zn oxides read 0.45 to 0.75, and no oxide of Hf or Zr could be checked. Other temperatures are nearly unchecked, and the cold values can be much lower still, as Si₃N₄'s was at 100 K.", "numerical_tests": "In tests on three to fourteen oxide cells each, other k-points, a higher cutoff or HSE06 moved the value at 300 K by under 2%. Twice the atoms moved Al₂O₃'s by 2%, and SiO₂'s by −1 ± 8%. VASP's force constants, with our own sum, agreed within 3% in two cells.", "cautions": ["Some of these results are doubtful; see the notes after them."], "at_300_k_w_per_m_k": 0.813, "its_standard_error_over_the_cells": 0.01, "by_cell_at_300_k_w_per_m_k": {"1": 0.782, "2": 0.819, "3": 0.782, "4": 0.821, "5": 0.829, "6": 0.847}, "thermal_diffusivity_at_300_k_mm2_per_s": 0.341, "by_temperature_w_per_m_k": {"100 K": 0.421, "150 K": 0.573, "200 K": 0.683, "250 K": 0.76, "300 K": 0.813, "400 K": 0.878, "500 K": 0.914, "600 K": 0.935}, "notes_on_the_results": {"cautions": ["In cell 4, some interpolated modes away from Γ are imaginary, and are left out.", "In cell 4, halving or doubling the Gaussian changes the value at 100 K by 15%."]}}, "minimum_thermal_conductivity": {"method": "Cahill and Pohl's formula, for comparison, with the speeds of sound from Voigt's averages of VASP's r²SCAN+rVV10 elastic constants. For those a learned potential proposed how the ions follow a strain.", "known_error": "For about 75 oxides and nitrides, the value at 300 K was a median 1.0 times the measured one, and 0.7 to 1.6 for eight in ten. Such cells' Young's moduli average about a fifth under the measured ones, so the speeds are probably a tenth low.", "longitudinal_and_transverse_speeds_km_per_s": [4.96, 2.58], "at_300_k_w_per_m_k": 0.89, "at_high_temperature_w_per_m_k": 0.98}, "thermodynamics": {"method": "Our harmonic sums over the same r²SCAN+rVV10 modes of our DFT code, at constant volume.", "known_error": "They weren't checked against measurements. They leave out anharmonicity, expansion, the glass transition and the configurational entropy.", "heat_capacity_j_per_g_k": {"100 K": 0.153, "150 K": 0.226, "200 K": 0.281, "250 K": 0.321, "300 K": 0.349, "400 K": 0.384, "500 K": 0.403, "600 K": 0.415}, "vibrational_entropy_at_300_k_j_per_k_and_mole_of_atoms": 21.5, "zero_point_energy_mev_per_atom": 62.4}, "vibrations": {"method": "Our sums over the same harmonic r²SCAN+rVV10 modes and Allen–Feldman diffusivities of our DFT code, with the cells pooled. A participation ratio is 1 where all atoms share a mode's energy equally.", "known_error": "They weren't checked against measurements. In four cells of various glasses, VASP's wavenumbers agreed within about 5 cm⁻¹ (root mean square). So small a cell describes the lowest band poorly, and overstates a localised mode's participation ratio.", "columns": ["per cent of the modes", "their mean diffusivity in mm²/s", "per cent of the conductivity at 300 K", "their mean participation ratio at Γ", "per cent of the infrared intensity at Γ, by the Born charges of every cell"], "by_wavenumber_per_cm": {"0 to 50": [1.9, 0.981, 6.7, 0.22, 0.2], "50 to 100": [8.8, 0.489, 15.9, 0.23, 1.3], "100 to 150": [10.8, 0.393, 15.4, 0.27, 2.5], "150 to 200": [9.4, 0.339, 11.2, 0.35, 5.5], "200 to 250": [9.0, 0.28, 8.5, 0.39, 9.3], "250 to 300": [8.4, 0.271, 7.4, 0.38, 12.5], "300 to 350": [7.8, 0.292, 6.9, 0.36, 15.3], "350 to 400": [7.8, 0.297, 6.7, 0.34, 13.2], "400 to 450": [7.3, 0.296, 5.8, 0.34, 10.5], "450 to 500": [6.7, 0.28, 4.6, 0.3, 8.2], "500 to 550": [6.0, 0.283, 3.8, 0.29, 5.9], "550 to 600": [4.7, 0.299, 2.9, 0.27, 5.1], "600 to 650": [3.5, 0.302, 1.9, 0.26, 4.0], "650 to 700": [2.6, 0.263, 1.1, 0.21, 2.7], "700 to 750": [3.0, 0.177, 0.8, 0.16, 1.5], "750 to 800": [1.4, 0.109, 0.2, 0.09, 1.1], "800 to 850": [0.7, 0.071, 0.1, 0.04, 0.7], "850 to 900": [0.1, 0.024, 0.0, 0.02, 0.1], "900 to 950": [0.1, 0.162, 0.0, 0.03, 0.2]}}, "dielectric_response": {"method": "Perturbation theory in r²SCAN+rVV10 by our DFT code, on a shifted 2×2×2 mesh, with the ions' part from the harmonic modes at Γ. One soft mode can dominate that part in a cell, so these are medians over every cell.", "known_error": "These weren't themselves checked against measurements. In 356 oxide cells both constants were a median 2% above those of a method in VASP, whose static constant erred by about 25% against measured oxides. That one was 1.6 to 1.8 times too high for five of nine films with much La or Zr, and only 0.4 to 0.6 of the four highest measured constants, those of Nb₂O₅, SrTa₂O₆, LaLuO₃ and a bismuth borate.", "electronic_dielectric_constant": 4.33, "static_dielectric_constant": 21.7, "mean_born_charges_e": {"Hf": 4.86, "La": 4.21, "O": -2.5, "Ti": 4.38, "Y": 3.88}}, "notes_on_the_results": {"remarks": ["1 of the 6 melts showed Bragg peaks at first, and ended amorphous only when cooled again, faster."]}, "run_times": ["r²SCAN+rVV10 relaxation, perturbation theory with a field and Allen–Feldman sums in our DFT code, 6 runs (99 to 102 atoms): 695 to 841 s each on 16 vCPUs (AMD EPYC)."]}